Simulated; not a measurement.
{"defect": "a vacancy of N", "place": "5.1 Å into the h-BN from interface 1, monolayer WSe₂ under h-BN", "stack": "h-BN on monolayer WSe₂", "series": ["the N vacancy in a stack of h-BN on monolayer WSe₂, by its depth at interface 1, monolayer WSe₂ under h-BN"], "model": "The clean cell has 216 atoms and is 13.2 × 11.4 Å in the plane. It repeats 6 Å of monolayer WSe₂ and 10 Å of h-BN, with no vacuum. The periodic stack alternates unstrained monolayer WSe₂ with three layers of h-BN, which are turned to fit its cell and compressed by about 0.4%. No bond crosses the van der Waals gaps. Its atoms and its period were relaxed in r²SCAN+rVV10, from one relative shift of the layers.", "method": "Plane-wave PAW DFT in our DFT code, with waves that fade out about a cutoff of 510 eV and end at 561, the one k-point (¼, ¼, ¼) and 0.01 eV of Gaussian smearing. The meta-GGA r²SCAN and the screened hybrid HSE06 each relaxed all the atoms, at a fixed lattice. In this stack r²SCAN has rVV10 and HSE06 has D3(BJ), and the others have no dispersion. In the model that corrects for periodic images, the sheet has its bulk crystal's permittivities over one layer's spacing, and a further 0.6 Å of vacuum, with smoothed edges, parts it from the insulator on each side. That width was fitted to the far atoms' potentials in 58 charged states of such stacks with glasses, and in five with h-BN. The learned potential PET-MAD, which knows no charge, relaxed 66 starts near this site and proposed 18 forms. Rough neutral single points, and then the relaxed states' orbitals, suggested which charges could be stable with the Fermi level between about -1.5 and 3.3 eV on HSE06's scale below. No charge past ±4 was tried, nor past ±2 in a cell that differs from the clean one only by an O atom or an added H. r²SCAN relaxed the likeliest forms, and some that were built by rule, with the charge +1, 0, −1 or −2. In each charge that it held, it also relaxed any new form among the lowest two that another learned potential found from those forms and 32 or more distortions. That search had two rounds, whose starts and forms are counted together, repeats included. The second had more and other distortions, and handed up to twice as many forms to r²SCAN. HSE06 relaxed the lowest of them and further starts, with the charge +1, 0 or −1. Each charge's lowest state was then solved again, in every functional, with a free spin and a search for lower electronic states. A charge counts only if it stays at the defect. Its periodic images are removed by this study's own solution of Komsa and Pasquarello's model, with a Gaussian charge and a fitted dipole between layers of calculated permittivity, lined up at the far atoms. As a check, HSE06 relaxed each state again in a cell of twice the area, without that search. A layer's band edges are calculated apart, in the same functional on a k-mesh, and lined up by the potential at its inner atoms. They are the bulk material's, and lack a thin layer's confinement, though a monolayer's are those of the lone sheet. A crystal's have r²SCAN's shift from spin–orbit coupling, which nothing else has, and a glass's lie in the tails of its bands. No energy has vibrations or temperature.", "known_errors": "Against 10 measured levels of dangling bonds at Si and SiC under SiO₂, HSE06 was 0.58 eV off on average (28% of the gap). That failed our check, as it did no better between like cases than predicting no change. On Si its +1/0 levels were on average 0.31 eV too low (28%), and its 0/−1 levels 0.13 eV too high (12%). On SiC those of a C adatom over a second-layer C, which may not be the measured centre, were 2.01 eV too high (62%). Against 46 measured levels of main-group defects in bulk crystals, placed in the middle of such stacks' channels, HSE06 gave a value for 43, and was 0.13 eV off on average (7% of the gap). That missed our marks, but beat predicting no change between like cases. Against 24 measured levels of transition metals placed likewise, HSE06 was 0.18 eV off on average (13% of the gap). That passed our check. Against 9 measured levels in insulators, which are less surely assigned, HSE06 gave a value for 7, and was 0.54 eV off on average (8% of the insulator's calculated gap), mostly too low. That missed our marks, but beat predicting no change between like cases. Against 36 measured valence offsets at insulators, HSE06 was 0.73 eV off on average (36% of their size), mostly too low. That missed our marks, but beat predicting no change between like cases. HSE06's isotropic hyperfine couplings were a median of 22% from 9 measured ones. That missed our marks, but beat predicting no change between like cases. A 4×4 k-mesh moved r²SCAN's formation energies of seven defects by up to 0.03 eV (about 1%) in a stack on Si that is 12 Å wide, and a Si vacancy's by 0.18 eV (about 5%) in one of 11 Å. The search for forms had one round unless the method says two, and it can miss a lower one, above all in a glass. After one round, a harder search put some charge over 0.1 eV lower in r²SCAN in 18 of 70 random defects, by 0.55 eV on average (19% of those formation energies) and up to 1.3. After two, a third round did so in 8 of 50 others, by 0.47 eV on average (23% of those formation energies) and up to 1.0. A state with fewer than two unpaired electrons had our DFT code's light search for lower electronic states, and its standard one lowered none of 180 such states. In 139 defects, VASP's r²SCAN levels on the same structures differed by 0.02 eV on average (0.8% of the first layer's HSE06 gap).", "notes": ["In HSE06's charge +1 the whole sheet has slid along the film, as only so small a cell allows. That is in its energy.", "The defect may have further levels in its own layer's wider gap, since a charge whose orbital lies in the bands of monolayer WSe₂ can't be kept on it here."], "conventions": "Edges, levels and orbitals count from each functional's own valence edge of monolayer WSe₂, where that layer comes nearest to the defect. A formation energy has the Fermi level there, and exchanges atoms with N₂ molecules. Atoms keep their numbers in the clean stack. The near atoms' places count from the defect's centre, with z across the layers. Each is at its periodic image nearest that, so a bond may cross the cell's edge. An IAO charge is an atom's charge in our DFT code's intrinsic atomic orbitals. A distortion leaves out any shift of the whole sheet against the film, or between the layers of h-BN.", "the_site_in_the_clean_stack_in_HSE06": {"atoms": [{"atom": "N150", "bonds_angstrom": ["B 1.440", "B 1.440", "B 1.440"], "bond_angles_degrees": [120.0, 120.0, 120.0], "iao_charge": -0.46}], "distances_between_its_neighbours_angstrom": [2.49, 2.49, 2.49]}, "band_edges_eV": {"HSE06": {"monolayer WSe₂": {"valence": 0.0, "conduction": 1.75}, "h-BN": {"valence": -1.51, "conduction": 4.02}}, "HISS": {"monolayer WSe₂": {"valence": 0.0, "conduction": 1.82}, "h-BN": {"valence": -1.83, "conduction": 4.42}}, "TASK": {"monolayer WSe₂": {"valence": 0.0, "conduction": 1.49}, "h-BN": {"valence": -1.32, "conduction": 4.56}}, "r²SCAN": {"monolayer WSe₂": {"valence": 0.0, "conduction": 1.41}, "h-BN": {"valence": -1.11, "conduction": 3.62}}, "G₀W₀ from HSE06, in the bulk crystal, on HSE06's scale, with no like correction to the defect's levels": {"known_error": "G₀W₀'s edges aren't shown to be better than the hybrids'. It has no vertex terms or vibrations, its gap of Si is 1.41 eV, or 26% over the 1.12 measured at room temperature, and a start from r²SCAN made seven crystals' gaps 6 to 15% narrower.", "h-BN": {"valence": -2.52, "conduction": 4.22}}}, "lowest held charges as the Fermi level rises through the gap of monolayer WSe₂": {"HSE06": ["+1", "0"], "HISS": ["+1"], "TASK": ["+1"], "r²SCAN": ["+1"]}, "charge_transition_levels": [{"charges": "+1/0", "eV": {"HSE06": 1.72, "HISS": 1.98, "TASK": 1.72, "r²SCAN": 1.52}, "against monolayer WSe₂": {"in the gap": ["HSE06"], "over the conduction edge": ["HISS", "TASK", "r²SCAN"]}, "in_HSE06": {"both_charges_can_be_the_lowest": true, "mass_weighted_distortion_angstrom_root_u": 1.8, "from the edges of monolayer WSe₂, eV": {"over_valence": 1.72, "under_conduction": 0.03}, "from the edges of h-BN, eV": {"over_valence": 3.23, "under_conduction": 2.3}, "at the fixed atoms of charge 0": {"vertical_level_eV": 0.88, "relaxation_energy_eV": 0.84}, "eV in a cell of twice the area": 1.76}}], "charge_states": [{"charge": "+1", "formation_energy_eV": {"HSE06": 6.57, "HISS": 6.66, "r²SCAN": 6.49}, "in_HSE06": {"net_spin_moment_mu_B": 0, "atoms": [{"atom": "B174", "bonds_angstrom": {"N177": 1.412, "N183": 1.412}, "bond_angles_degrees": [121.1], "iao_charge": 0.39, "iao_charge_in_the_clean_stack": 0.45}, {"atom": "B141", "bonds_angstrom": {"N117": 1.411, "N144": 1.412}, "bond_angles_degrees": [121.1], "iao_charge": 0.39, "iao_charge_in_the_clean_stack": 0.46}, {"atom": "B147", "bonds_angstrom": {"N123": 1.412, "N156": 1.413}, "bond_angles_degrees": [121.1], "iao_charge": 0.39, "iao_charge_in_the_clean_stack": 0.46}], "distances_across_the_defect_angstrom": {"B174–B147": 2.47, "B141–B147": 2.47, "B174–B141": 2.47}, "largest_move_of_a_host_atom_angstrom": {"within 5 Å": 0.06, "beyond": 0.34}, "localised_orbitals": [{"eV": 1.9, "spin": "both", "filling": 0.0, "share_on_the_near_atoms": 0.71, "largest_shares": {"B141": 0.15, "B174": 0.15, "B147": 0.15, "B114": 0.04}}], "included_correction_for_periodic_images_eV": 0.25, "near_atoms_angstrom": {"B141": [-0.44, -1.18, 0.0], "B174": [1.43, 0.44, 0.0], "B147": [-0.91, 1.25, 0.0], "N144": [0.49, -2.24, 0.0], "N117": [-1.83, -1.44, 0.0], "N177": [2.34, -0.64, 0.0], "N123": [-2.29, 0.97, 0.0], "N183": [1.88, 1.78, 0.0], "N156": [-0.43, 2.58, 0.0], "B168": [1.92, -2.01, 0.0], "B114": [-2.81, -0.38, 0.0], "B180": [0.97, 2.9, 0.0], "B145": [0.04, 0.16, -3.32], "B148": [0.04, 0.16, 3.33], "N140": [-0.43, -1.2, -3.32], "N143": [-0.43, -1.2, 3.32], "N146": [-0.9, 1.24, -3.29]}}, "change of HSE06's formation energy in a cell of twice the area, eV": -0.06}, {"charge": "0", "formation_energy_eV": {"HSE06": 8.29, "HISS": 8.65, "r²SCAN": 8.0}, "in_HSE06": {"net_spin_moment_mu_B": 1, "atoms": [{"atom": "B174", "bonds_angstrom": {"N183": 1.451, "N177": 1.472}, "bond_angles_degrees": [113.7], "iao_charge": 0.26, "iao_charge_in_the_clean_stack": 0.45}, {"atom": "B141", "bonds_angstrom": {"N117": 1.437, "N144": 1.439}, "bond_angles_degrees": [117.2], "iao_charge": 0.28, "iao_charge_in_the_clean_stack": 0.46}, {"atom": "B147", "bonds_angstrom": {"N156": 1.458, "N123": 1.477}, "bond_angles_degrees": [113.2], "iao_charge": 0.26, "iao_charge_in_the_clean_stack": 0.46}], "distances_across_the_defect_angstrom": {"B174–B147": 2.19, "B141–B147": 2.37, "B174–B141": 2.41}, "largest_move_of_a_host_atom_angstrom": {"within 5 Å": 0.26, "beyond": 0.04}, "hirshfeld_spins": {"B141": 0.28, "B174": 0.17, "B147": 0.16}, "hyperfine_couplings_MHz": [{"atom": "B141", "isotope": "B-11", "isotropic": 244.3, "principal_values": [225.0, 225.6, 282.2]}, {"atom": "B174", "isotope": "B-11", "isotropic": 60.9, "principal_values": [47.4, 50.5, 84.8]}, {"atom": "B147", "isotope": "B-11", "isotropic": 26.6, "principal_values": [13.8, 16.9, 48.9]}, {"atom": "N117", "isotope": "N-14", "isotropic": 4.9, "principal_values": [3.8, 4.4, 6.6]}], "localised_orbitals": [{"eV": 1.31, "spin": "up", "filling": 1.0, "share_on_the_near_atoms": 0.84, "largest_shares": {"B141": 0.26, "B174": 0.17, "B147": 0.16}}], "included_correction_for_periodic_images_eV": 0.0, "near_atoms_angstrom": {"B141": [-0.44, -1.23, -0.26], "B147": [-0.78, 1.09, 0.09], "B174": [1.3, 0.39, 0.12], "N144": [0.49, -2.32, -0.11], "N117": [-1.84, -1.53, -0.09], "N177": [2.29, -0.69, 0.1], "N123": [-2.24, 0.87, 0.1], "N156": [-0.41, 2.5, -0.04], "N183": [1.87, 1.72, -0.01], "B168": [1.89, -2.07, 0.01], "B114": [-2.79, -0.46, 0.01], "B180": [0.98, 2.83, -0.03], "B148": [0.03, 0.1, 3.35], "B145": [0.02, 0.06, -3.36], "N143": [-0.44, -1.26, 3.34], "N146": [-0.92, 1.15, -3.34], "N140": [-0.45, -1.3, -3.39]}}, "change of HSE06's formation energy in a cell of twice the area, eV": -0.02, "higher_forms_without_the_electronic_search": {"r²SCAN": [{"eV_higher": 0.06, "net_spin_moment_mu_B": 1}]}}], "to_add_to_HSE06's_formation_energies_eV": {"with N from h-BN that is in equilibrium with the element B": -2.71}, "charges_tried_and_not_held": {"HSE06": {"−1": "an electron lay in the stack's own empty states, wholly or in part"}, "r²SCAN": {"−1": "an electron lay in the stack's own empty states, wholly or in part", "−2": "an electron lay in the stack's own empty states, wholly or in part"}}, "agreement_of_the_functionals": {"formation_energies_of_one_sign": "2 of 2"}, "run_times": ["r²SCAN relaxation in our DFT code, 9 runs (215 to 216 atoms): 44 to 1,807 s each on 16 vCPUs (AMD EPYC, Intel Xeon).", "search of the defect's forms with the learned potential PET-MAD, 2 runs (215 atoms): 217 to 455 s each on 16 vCPUs (AMD EPYC).", "r²SCAN single point with a search for lower states in our DFT code, 4 runs (215 to 216 atoms): 251 to 1,386 s each on 16 vCPUs (AMD EPYC, Intel Xeon).", "r²SCAN rough single points on the proposed forms in our DFT code, 3 runs (215 atoms): 28 to 169 s each on 16 vCPUs (Intel Xeon).", "relaxations with a learned potential, and not DFT, 5 runs (215 atoms): 5 to 14 s each on one shared H100.", "HSE06 relaxation in our DFT code, 4 runs (215 to 216 atoms): 264 to 2,691 s each on 16 vCPUs (AMD EPYC, Intel Xeon).", "HSE06 single point with a search for lower states in our DFT code (216 atoms): 38 s on one H200.", "HSE06 single point with a search for lower states in our DFT code, 3 runs (215 atoms): 836 to 5,862 s each on 32 vCPUs (Intel Xeon).", "HISS single point with a search for lower states in our DFT code, 2 runs (215 atoms): 50 to 56 s each on one H100.", "HISS single point with a search for lower states in our DFT code (216 atoms): 53 s on one H200.", "TASK single point with a search for lower states in our DFT code, 2 runs (215 atoms): 13 to 17 s each on one H100.", "TASK single point with a search for lower states in our DFT code (216 atoms): 219 s on 16 vCPUs (AMD EPYC).", "HSE06 single point with a search for lower states in our DFT code (215 atoms): 37 s on one H100.", "r²SCAN relaxation in our DFT code (216 atoms): 13 s on one H100.", "HSE06 relaxation in our DFT code, 3 runs (431 to 432 atoms): 34 to 68 s each on one H100."]}